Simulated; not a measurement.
{"material": "amorphous SiO₂/largely crystalline HfO₂ with an oxide layer of Tm", "family": "dipole layers between amorphous silica and largely crystalline hafnia", "design": {"dopant": "Tm", "codopant": null, "share": 50}, "added_cations_1e14_per_cm2": {"Tm": 7.26}, "method": "Learned potentials made this structure. NEP89 quenched the two films, and PET-MAD relaxed them, and then, with every mass set to 25 u, melted the middle of the stack at 5000 K, held it at 3200 K for 4.5 ps, cooled it to 1400 K in 9 ps and then to 100 K, and relaxed it. r²SCAN in our DFT code at 500 eV (PAW, Γ point, dipole correction) then relaxed it for up to 12 steps, towards 0.12 eV/Å. Atoms tagged 0 stayed where the potentials put them, and those tagged 2 moved as one body. The undoped stacks' and crystalline oxides' values were calculated beforehand in our DFT code, with the same PAW files. A threshold shift is the vacuum step of a blank, which is the same stack with a layer of HfO₂, less this stack's. The learned potential is poor for open 4f shells, so it melted Lu in place of Tm, and only the DFT relaxation tells the two apart. There Tm is trivalent, with its 4f electrons held in the core, so their levels are left out of the gap.", "check_against_measurements": "This method missed its check: for six elements, differences between mean shifts were 0.32 V off, where 0.25 was allowed and predicting no change gives 0.44. That supports a large change's direction, and not its size. The other quantities are unchecked. No measured shift was compared for Tm.", "limits": "There is no silicon channel, gate metal or fixed charge, and the layer was put at the interface by hand. The potentials have no explicit long-range electrostatics. PET-MAD's energies favour large dipoles more than r²SCAN's do, so it probably exaggerates differences between layers. The slab's free faces can set its gap. The melt's height is fixed by an assumed volume for each oxide, which the added thickness mostly repeats.", "note": "This is one small glass. Its step scatters from glass to glass by 0.6 to 1.2 V, depending on the layer, so only the mean of many is a prediction. A state's shares are as our DFT code divides it among the atoms, and another division would give other shares.", "caution": "Some of these results are doubtful; see the notes after them.", "zero_of_the_shifts": "The blank only adds HfO₂ to HfO₂, which should shift nothing, yet its vacuum step lies 0.26 ± 0.05 V from that of the stack with no layer, for an unknown cause. So the zero of these shifts is unsure by about that much, and those from the blank were mostly more negative than the measured ones.", "threshold_shift_of_all_cells_V": {"mean": -0.266, "standard_error": 0.083, "cells": 126, "mean_from_the_stack_with_no_layer": -0.01}, "r2SCAN": {"vacuum_step_hafnia_less_silica_eV": -1.627, "slab_gap_eV": 4.224, "highest_filled_state_shares": {"O": 0.95, "Si": 0.03, "Hf": 0.0, "Tm": 0.02}, "lowest_empty_state_shares": {"O": 0.4, "Si": 0.0, "Hf": 0.6, "Tm": 0.0}, "threshold_shift_V": -0.376, "largest_force_left_eV_per_angstrom": 0.102, "dopants": {"Tm": {"effective_coordination_number": 4.92, "oxygen_bond_angstrom": 2.191, "share_of_its_oxygens_on_Si": 0.71, "share_of_its_oxygens_on_Hf": 0.35}}, "Si_O_Si_bridges": 39, "oxygens_on_one_Si": 18, "O_O_bonds": 0}, "structure_from_the_learned_potentials": {"cell_angstrom": [10.5, 10.5, 30.0], "elements": "O O Si O Si Si Si O O O O Si O O O O O O O Si O Si O Si O Si Si O O Si O Si O O O O O Si O O Si O Si Si O O Si O O O O Si Si O O O Si O Si O O O O O O O O Si O Si Si O Hf O O Hf O Hf O O Hf O Hf O O O O O Hf Hf O O Hf O O O O Hf O O Hf O O O O O O O Hf Hf O O O O Hf O Hf O Hf Hf O O Hf Hf Hf O O Hf O O Hf O Hf O O O O Hf O Hf O O O O O Tm O Tm O O O Tm O Tm Tm O O O O O Tm Tm Tm O", "tags": "01110001101101101001010101101101101111000100010111111011000110001001110122111111122221211221121121211211112212212122222112221121222221112211212111111111111111111111", "positions_angstrom": [[1.367, 3.552, 9.366], [2.08, 2.526, 11.904], [7.037, 4.628, 9.816], [4.198, 9.345, 13.558], [2.68, 0.043, 7.571], [1.785, 3.06, 7.87], [7.221, 2.867, 6.255], [9.667, 1.826, 16.2], [8.819, 9.512, 11.245], [1.906, 1.447, 7.803], [7.498, 1.274, 11.199], [5.022, 8.793, 12.281], [5.672, 4.278, 8.958], [5.058, 9.57, 17.067], [6.202, 4.993, 11.264], [3.459, 10.0, 8.917], [2.987, 4.558, 14.773], [0.466, 3.497, 6.945], [2.461, 7.602, 8.897], [6.677, 5.025, 16.297], [6.526, 1.433, 5.854], [0.924, 7.396, 14.712], [8.234, 2.994, 7.607], [7.366, 10.199, 10.879], [9.153, 5.465, 6.877], [4.712, 4.521, 11.886], [3.419, 6.012, 14.243], [6.089, 9.77, 7.088], [6.587, 1.62, 14.511], [5.522, 2.765, 14.341], [8.081, 5.749, 9.196], [10.219, 10.199, 10.726], [6.319, 4.189, 14.871], [5.876, 3.805, 6.468], [9.095, 0.121, 13.855], [0.737, 4.724, 11.63], [8.085, 3.468, 10.153], [1.885, 3.774, 10.923], [10.291, 7.312, 8.19], [7.688, 7.738, 7.666], [4.943, 3.433, 7.779], [0.332, 3.856, 14.143], [8.811, 6.591, 7.998], [9.366, 3.856, 6.725], [3.839, 0.305, 6.424], [3.938, 8.365, 11.068], [5.399, 0.698, 6.82], [9.846, 1.208, 10.164], [8.894, 5.332, 12.979], [4.474, 5.705, 12.996], [5.959, 9.914, 11.563], [10.075, 4.271, 12.732], [8.763, 2.216, 10.909], [5.242, 8.067, 8.878], [9.471, 2.834, 12.213], [0.14, 8.559, 13.901], [3.756, 8.474, 9.449], [8.5, 3.417, 5.336], [6.584, 8.789, 8.255], [1.061, 0.602, 14.584], [2.014, 6.699, 13.747], [1.533, 9.385, 7.275], [3.312, 3.668, 7.568], [7.314, 9.8, 9.304], [6.149, 7.719, 12.718], [0.505, 9.265, 9.668], [5.182, 1.82, 8.01], [0.072, 10.144, 13.566], [5.002, 3.19, 12.807], [0.66, 1.19, 16.15], [1.046, 8.33, 8.454], [0.626, 10.368, 12.069], [8.453, 9.591, 23.13], [4.955, 0.526, 24.657], [3.266, 6.462, 18.996], [1.468, 0.116, 19.275], [1.492, 1.558, 20.731], [4.994, 5.297, 19.313], [6.914, 6.516, 15.647], [4.958, 9.308, 20.869], [10.211, 2.716, 20.522], [10.201, 5.459, 22.848], [1.449, 4.34, 23.134], [3.203, 0.203, 22.846], [3.202, 5.45, 22.839], [1.416, 9.333, 20.97], [10.203, 0.208, 22.838], [1.616, 2.491, 16.217], [1.49, 5.333, 19.18], [6.703, 6.926, 24.231], [1.451, 0.525, 24.658], [10.34, 6.527, 15.566], [4.904, 10.469, 19.108], [1.449, 2.967, 24.608], [3.319, 3.952, 18.966], [6.7, 6.616, 18.739], [4.948, 2.968, 24.612], [8.442, 5.219, 19.204], [3.201, 2.924, 22.652], [8.414, 9.287, 16.701], [6.665, 2.59, 20.554], [8.45, 5.779, 24.664], [3.225, 1.247, 18.836], [1.458, 4.076, 20.887], [10.159, 4.064, 18.93], [1.411, 6.805, 20.675], [10.202, 8.182, 22.651], [6.702, 8.18, 22.647], [6.728, 7.879, 20.555], [10.203, 6.929, 24.236], [4.952, 5.777, 24.653], [10.203, 6.65, 18.679], [10.203, 2.932, 22.65], [8.415, 1.537, 20.875], [3.203, 6.924, 24.227], [3.202, 8.176, 22.643], [10.204, 1.675, 24.232], [6.704, 0.207, 22.84], [6.703, 1.673, 24.236], [3.24, 2.618, 20.511], [8.458, 9.306, 21.015], [8.454, 0.525, 24.658], [1.452, 9.59, 23.129], [3.203, 1.673, 24.236], [10.209, 7.889, 20.55], [4.903, 4.041, 20.992], [8.452, 8.22, 24.604], [3.205, 7.899, 20.502], [4.952, 8.218, 24.601], [8.454, 2.967, 24.606], [4.952, 4.335, 23.133], [6.703, 5.455, 22.842], [8.453, 4.342, 23.136], [6.73, 4.074, 19.233], [6.753, 1.196, 18.908], [8.466, 6.746, 20.634], [1.455, 8.219, 24.602], [4.954, 9.589, 23.13], [4.944, 1.481, 20.662], [8.448, 0.127, 19.439], [1.454, 5.778, 24.66], [10.168, 9.247, 19.055], [6.697, 2.928, 22.655], [1.0, 10.482, 17.163], [1.678, 8.242, 15.91], [10.33, 4.349, 16.21], [10.131, 1.256, 19.076], [8.081, 0.64, 15.48], [8.554, 4.081, 20.964], [6.814, 9.202, 19.044], [5.296, 4.833, 17.176], [10.336, 8.296, 17.123], [8.134, 4.688, 17.013], [6.652, 8.159, 17.118], [3.67, 8.978, 15.514], [4.174, 2.377, 15.165], [3.438, 4.445, 10.896], [4.157, 6.97, 15.294], [3.104, 9.251, 19.027], [1.582, 4.979, 17.207], [3.327, 3.756, 16.762], [2.224, 2.628, 13.961], [6.975, 6.049, 13.447], [5.029, 6.767, 20.757]]}, "structure_after_r2SCAN": {"cell_angstrom": [10.5, 10.5, 30.0], "elements": "O O Si O Si Si Si O O O O Si O O O O O O O Si O Si O Si O Si Si O O Si O Si O O O O O Si O O Si O Si Si O O Si O O O O Si Si O O O Si O Si O O O O O O O O Si O Si Si O Hf O O Hf O Hf O O Hf O Hf O O O O O Hf Hf O O Hf O O O O Hf O O Hf O O O O O O O Hf Hf O O O O Hf O Hf O Hf Hf O O Hf Hf Hf O O Hf O O Hf O Hf O O O O Hf O Hf O O O O O Tm O Tm O O O Tm O Tm Tm O O O O O Tm Tm Tm O", "tags": "01110001101101101001010101101101101111000100010111111011000110001001110122111111122221211221121121211211112212212122222112221121222221112211212111111111111111111111", "positions_angstrom": [[1.367, 3.552, 9.366], [2.145, 2.422, 11.751], [7.065, 4.599, 9.777], [4.181, 9.263, 13.528], [2.68, 0.043, 7.571], [1.785, 3.06, 7.87], [7.221, 2.867, 6.255], [9.772, 1.541, 16.064], [8.787, 9.503, 11.244], [1.906, 1.447, 7.803], [7.473, 1.269, 11.169], [5.022, 8.742, 12.251], [5.672, 4.278, 8.958], [5.207, 9.408, 16.852], [6.265, 4.922, 11.234], [3.459, 10.0, 8.917], [3.165, 4.337, 14.658], [0.466, 3.497, 6.945], [2.461, 7.602, 8.897], [6.796, 4.711, 16.08], [6.526, 1.433, 5.854], [1.002, 7.117, 14.479], [8.234, 2.994, 7.607], [7.335, 10.189, 10.878], [9.153, 5.465, 6.877], [4.778, 4.409, 11.834], [3.56, 5.833, 14.216], [6.089, 9.77, 7.088], [6.716, 1.368, 14.237], [5.635, 2.51, 14.122], [8.081, 5.749, 9.196], [10.171, 10.187, 10.674], [6.445, 3.911, 14.655], [5.876, 3.805, 6.468], [9.175, -0.309, 13.981], [0.799, 4.662, 11.604], [8.114, 3.443, 10.09], [1.942, 3.74, 10.884], [10.291, 7.312, 8.19], [7.688, 7.738, 7.666], [4.943, 3.433, 7.779], [0.449, 3.628, 14.014], [8.811, 6.591, 7.998], [9.366, 3.856, 6.725], [3.839, 0.305, 6.424], [3.93, 8.323, 11.058], [5.399, 0.698, 6.82], [9.789, 1.157, 10.047], [8.98, 5.2, 12.912], [4.65, 5.559, 12.992], [5.925, 9.903, 11.556], [10.149, 4.136, 12.662], [8.754, 2.171, 10.829], [5.242, 8.067, 8.878], [9.516, 2.727, 12.122], [0.348, 8.282, 13.564], [3.756, 8.474, 9.449], [8.5, 3.417, 5.336], [6.584, 8.789, 8.255], [1.171, 0.332, 14.437], [2.175, 6.444, 13.607], [1.533, 9.385, 7.275], [3.312, 3.668, 7.568], [7.314, 9.8, 9.304], [6.172, 7.682, 12.661], [0.505, 9.265, 9.668], [5.182, 1.82, 8.01], [0.14, 9.886, 13.468], [5.04, 3.004, 12.638], [0.764, 0.909, 15.983], [1.046, 8.33, 8.454], [0.578, 10.379, 12.003], [8.593, 9.187, 22.874], [5.095, 0.122, 24.401], [3.412, 6.108, 18.776], [1.611, -0.254, 19.046], [1.625, 1.172, 20.498], [5.13, 4.936, 19.099], [7.017, 6.221, 15.482], [5.056, 8.927, 20.653], [10.343, 2.323, 20.26], [10.34, 5.055, 22.593], [1.589, 3.936, 22.878], [3.343, -0.201, 22.59], [3.341, 5.046, 22.583], [1.577, 8.939, 20.722], [10.343, -0.196, 22.582], [1.715, 2.216, 16.039], [1.636, 4.962, 18.963], [6.843, 6.522, 23.975], [1.591, 0.121, 24.402], [10.404, 6.243, 15.314], [5.039, 10.13, 18.89], [1.588, 2.563, 24.352], [3.439, 3.612, 18.757], [6.821, 6.268, 18.515], [5.088, 2.564, 24.356], [8.572, 4.854, 18.975], [3.341, 2.52, 22.396], [8.454, 9.033, 16.689], [6.827, 2.21, 20.289], [8.59, 5.375, 24.408], [3.353, 0.905, 18.608], [1.588, 3.68, 20.647], [10.293, 3.689, 18.667], [1.527, 6.428, 20.419], [10.342, 7.778, 22.395], [6.842, 7.776, 22.392], [6.849, 7.494, 20.324], [10.343, 6.525, 23.98], [5.092, 5.373, 24.397], [10.27, 6.275, 18.438], [10.343, 2.528, 22.394], [8.55, 1.131, 20.596], [3.343, 6.52, 23.971], [3.342, 7.772, 22.387], [10.344, 1.271, 23.976], [6.844, -0.197, 22.584], [6.843, 1.269, 23.98], [3.376, 2.242, 20.27], [8.596, 8.914, 20.742], [8.593, 0.121, 24.402], [1.592, 9.186, 22.874], [3.342, 1.269, 23.98], [10.324, 7.502, 20.304], [5.041, 3.651, 20.749], [8.592, 7.816, 24.348], [3.336, 7.542, 20.253], [5.091, 7.814, 24.345], [8.594, 2.563, 24.35], [5.092, 3.932, 22.877], [6.843, 5.051, 22.586], [8.592, 3.938, 22.88], [6.861, 3.713, 18.997], [6.917, 0.848, 18.598], [8.586, 6.351, 20.418], [1.594, 7.815, 24.346], [5.094, 9.186, 22.874], [5.106, 1.11, 20.408], [8.581, -0.276, 19.146], [1.594, 5.374, 24.404], [10.336, 8.872, 18.825], [6.837, 2.524, 22.399], [1.191, 10.193, 16.951], [1.667, 7.961, 15.721], [10.441, 4.039, 16.071], [10.27, 0.871, 18.831], [8.063, 0.409, 15.48], [8.69, 3.677, 20.71], [6.859, 8.848, 18.852], [5.427, 4.5, 16.961], [10.352, 7.919, 16.901], [8.24, 4.351, 16.792], [6.661, 7.849, 16.912], [3.613, 8.875, 15.468], [4.305, 2.09, 14.97], [3.48, 4.428, 10.882], [4.228, 6.851, 15.269], [3.258, 8.886, 18.752], [1.722, 4.691, 16.998], [3.46, 3.424, 16.575], [2.335, 2.395, 13.789], [7.029, 5.938, 13.273], [5.162, 6.385, 20.544]]}, "notes_on_the_results": {"known_limit": "Where our DFT code holds a lanthanide's 4f shell in the core, it uses pslibrary's PAW files with an added f projector. That projector was set by agreement with VASP, so a repeat in VASP isn't wholly independent. "}, "run_times": ["melt and quench of 2 cells with the learned potential PET-MAD, 64 runs (164 atoms): 2,026 to 4,630 s each on 4 vCPUs (AMD EPYC, Intel Xeon).", "r²SCAN relaxation in our DFT code, 127 runs (164 atoms): 117 to 1,345 s each on 16 vCPUs (AMD EPYC, Intel Xeon).", "HSE06 single point in our DFT code, 4 runs (164 atoms): 503 to 930 s each on 16 vCPUs (AMD EPYC, Intel Xeon)."]}